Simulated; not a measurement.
{"formula": "Hf3Zr2Rh2", "space_group": "C2/m", "property": "plasma frequency and Fermi velocity", "method": {"name": "r²SCAN", "program": "The DFT code and BoltzTraP2 26.3.1", "known_error": "In our tests on 28 metals, its plasma frequencies missed the measured ones by 13% in the median and were mostly too high, most of all in the magnets Fe and FeSn, at 1.7 and 2.6 times the measured."}, "notes": ["BoltzTraP2 interpolated the bands from 2886 irreducible k-points. The sums over the Fermi surface are at 300 K, without spin–orbit coupling. The plasma frequency is Drude's, unscreened. All electrons are taken to have one mean free path λ, which isn't calculated. Correlations that make electrons heavier are left out."], "structure": {"cell": {"a": 11.449, "b": 3.317, "c": 8.263, "beta": 114.64}, "sites": [["Hf", "2a", 0, 0, 0], ["Hf", "4i", 0.1144, 0, 0.4448], ["Zr", "4i", 0.3493, 0, 0.187], ["Rh", "4i", 0.3322, 0, 0.7653]], "relaxed_in": "r²SCAN", "starting_structure": "a calculated one from the Alexandria database"}, "values": {"plasma_frequency_eV": 2.94, "rms_fermi_velocity_1e5_m_per_s": 2.67, "resistivity_times_mean_free_path_1e-16_ohm_m2": 16.9, "lowest_plasma_frequency_eV": 2.37, "highest_plasma_frequency_eV": 3.68, "resistivity_times_mean_free_path_along_best_axis_1e-16_ohm_m2": 11.4, "resistivity_times_mean_free_path_along_worst_axis_1e-16_ohm_m2": 24.5}, "ground_state": {"method": "r²SCAN", "program": "dft", "energy_above_hull_meV_per_atom": 43, "magnetic_order": "none"}, "notes_on_the_results": {"notes": ["The plasma frequency is 3.68 eV along b, 2.58 at 7° from a and 2.37 at 7° from the normal to the ab plane, with a root mean square of 2.94. On their own k-mesh, these sums have 0.94 states per eV and atom at the Fermi level.", "The resistivity times λ is 11.4 × 10⁻¹⁶ Ω m² along b, 20.3 at 11° from the normal to the bc plane and 24.5 at 11° from c, with a harmonic mean of 16.9."]}, "run_times": {"this_property": ["r²SCAN single point with band energies, 8 runs (7 atoms, 288 k-points): from 11 s (bands at 137 k-points) to 27 s (bands at 1,443 k-points) on 16 vCPUs (AMD EPYC), summing to 2.5 min.", "BoltzTraP2, band interpolation and Boltzmann transport, 4 runs (7 atoms, 7 bands): from 3 s (137 irreducible k-points) to 51 s (2,886 irreducible k-points) on 4 vCPUs (AMD EPYC), summing to 64 s.", "Together these used 45 vCPU-minutes."]}}